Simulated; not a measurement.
{"formula": "Y5Pd2Te", "space_group": "I4/mcm", "property": "relaxed structure and formation energy", "method": {"name": "r²SCAN", "program": "dft", "known_error": "On alloys and other crystals with few anions or none in our tests, it missed measured formation enthalpies by 0.05 eV per atom and volumes by 1.5% on average. Its competing phases and elements may have used any of our builds. Put on one zero, their energies agreed within 0.13 meV per atom in nine of ten, but about one magnetic run in fifty ended in another state."}, "notes": ["A learned potential took the relaxation's first steps, and DFT finished it. No distortion of lower symmetry was looked for, except any that an order of spins or orbitals brings, so the crystal may be unstable against one.", "The values with spin–orbit coupling rest on a further run, with no atom moved. All the others leave it out.", "The hull is built from a list of measured and predicted phases of these elements, in the same method. Most of those were relaxed by a learned potential and then loosely by DFT, which in a few left the potential's cell as it was.", "In our tests the cohesive energies of 22 transition metals missed by 0.4 eV per atom on average, and a compound carries its elements' errors in proportion.", "The states at the Fermi level are averaged over about 0.1 eV.", "A label such as Y1 counts that element's sites, in the structure's order.", "The formation energy is relative to hcp Y (ferromagnetic in r²SCAN, unlike the real metal; the moments lower that metal by about 40 meV per Y atom), fcc Pd (ferromagnetic in r²SCAN, unlike the real metal; the moments lower that metal by about 10 meV per Pd atom) and trigonal Te.", "Our list of phases has no other structure of this formula, so none was compared."], "caution": "Some of these results are doubtful; see the notes after them.", "structure": {"cell": {"a": 7.874, "c": 13.346}, "sites": [["Y", "4c", 0, 0, 0], ["Y", "16l", 0.1543, 0.6543, 0.1402], ["Pd", "8h", 0.3621, 0.8621, 0], ["Te", "4a", 0, 0, 0.25]], "relaxed_in": "r²SCAN", "before_relaxation": {"source": "a calculated one from the Alexandria database", "space_group": "I4/mcm", "cell": {"a": 7.834, "c": 13.571}, "sites": [["Y", "4c", 0, 0, 0], ["Y", "16l", 0.1548, 0.6548, 0.1417], ["Pd", "8h", 0.3629, 0.8629, 0], ["Te", "4a", 0, 0, 0.25]]}}, "values": {"formation_energy_eV_per_atom": -0.846, "energy_above_hull_meV_per_atom": 32, "cohesive_energy_eV_per_atom": 4.73, "band_gap_eV": 0.0, "states_at_fermi_level_per_eV_per_atom": 0.78, "unenhanced_sommerfeld_coefficient_mJ_per_K2_per_mol_of_atoms": 1.83, "density_g_per_cm3": 6.3, "volume_Å3_per_atom": 25.86, "magnetic_order": "none", "list_of_orders": [{"order": "parallel spins", "energy_meV_per_magnetic_atom": -2.6}, {"order": "no moments", "energy_meV_per_magnetic_atom": 0}], "formation_energy_with_spin_orbit_eV_per_atom": -0.843, "band_gap_with_spin_orbit_eV": 0.0, "states_at_fermi_level_with_spin_orbit_per_eV_per_atom": 0.78, "dimensions_of_bonding": 3, "is_polar": false, "nearest_neighbours_Å": {"Y–Pd": 2.97, "Y–Te": 3.32}, "neighbours": {"Y1": "4 Pd at 3.05 Å, 2 Te at 3.34 Å and 8 Y at 3.52 Å", "Y2": "3 Pd (2 at 2.97 and 1 at 2.98 Å), 2 Te at 3.32 Å and 7 Y at 3.44 to 3.81 Å", "Pd": "8 Y (4 at 2.97, 2 at 2.98 and 2 at 3.05 Å) and 1 Pd at 3.07 Å", "Te": "10 Y (8 at 3.32 and 2 at 3.34 Å)"}, "lowest_mixture_of_other_formulas": [{"formula": "Y7Pd2Te2", "space_group": "Imm2", "share_of_atoms": 0.688, "formation_energy_eV_per_atom": -0.938, "structure_is_by_analogy": true}, {"formula": "YPd", "space_group": "Cmcm", "share_of_atoms": 0.188, "formation_energy_eV_per_atom": -0.921, "structure_is_from": "the Materials Project"}, {"formula": "Y3Pd", "space_group": "Pnma", "share_of_atoms": 0.125, "formation_energy_eV_per_atom": -0.481, "structure_is_from": "the Materials Project"}], "energy_above_that_mixture_meV_per_atom": 32}, "notes_on_the_results": {"notes": ["The relaxed crystal is itself among the listed phases, one from Alexandria.", "This is the lowest state found from seven collinear starts. The list's distances and energies, per magnetic atom, are from rougher runs with fewer k-points, on the structure relaxed from parallel spins. With the two compared states relaxed and with the full k-points, the lowest of them loses its moments. The atoms that count as magnetic here are 1/5 of the Y."]}, "run_times": {"relaxation_and_ground_state": ["The learned potential PET-MAD, first guess at the structure, which DFT may not use (16 atoms): 11 s on 4 vCPUs (Intel Xeon).", "r²SCAN single point, 6 runs (16 atoms): from 14 s (128 k-points, light settings) to 44 s (75 k-points, spin-polarised, light settings) on 4 vCPUs (AMD EPYC), summing to 2.8 min.", "r²SCAN single point, 5 runs: from 10 s (16 atoms, 245 k-points) to 55 s (32 atoms, 64 k-points, spin-polarised, light settings) on 16 vCPUs (AMD EPYC), summing to 2.3 min.", "r²SCAN relaxation, 3 runs (16 atoms, 5×5×5 k-mesh): from 10 s (4 steps) to 19 s (spin-polarised, 2 steps) on 16 vCPUs (AMD EPYC), summing to 47 s.", "r²SCAN single point with band energies (16 atoms, 5×5×5 k-mesh, bands at 70 k-points): 14 s on 16 vCPUs (AMD EPYC).", "r²SCAN single point with density of states (16 atoms, 75 k-points, 600-point k-mesh for the density of states): 11 s on 16 vCPUs (AMD EPYC).", "r²SCAN+SOC single point with density of states (16 atoms, 75 k-points, 600-point k-mesh for the density of states): 49 s on 16 vCPUs (AMD EPYC).", "Together these used 81 vCPU-minutes."]}}